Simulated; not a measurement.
{"formula": "KBa2P5O15", "space_group": "Pc", "property": "relaxed structure and formation energy", "method": {"name": "r²SCAN", "program": "dft", "known_error": "On oxides and halides in our tests, it missed measured formation enthalpies by 0.07 eV per atom and volumes by 1% on average. Its competing phases and elements may have used any of our builds. Put on one zero, their energies agreed within 0.13 meV per atom in nine of ten, but about one magnetic run in fifty ended in another state."}, "notes": ["A learned potential took the relaxation's first steps, and DFT finished it. No distortion of lower symmetry was looked for, except any that an order of spins or orbitals brings, so the crystal may be unstable against one.", "The hull is built from a list of measured and predicted phases of these elements, in the same method. Most of those were relaxed by a learned potential and then loosely by DFT, which in a few left the potential's cell as it was.", "A label such as Ba1 counts that element's sites, in the structure's order.", "The formation energy is relative to bcc K, bcc Ba, black P (measured enthalpies usually start from red P or else from white P, which lies higher) and O₂ molecules.", "Our list of phases has no other structure of this formula, so none was compared.", "The gap in r²SCAN is typically 20 to 30% too narrow, by our tests."], "structure": {"cell": {"a": 8.651, "b": 7.33, "c": 13.798, "beta": 128.36}, "sites": [["K", "2a", 0, 0.1435, 0.0025], ["Ba", "2a", 0.1784, 0.336, 0.3782], ["Ba", "2a", 0.5906, 0.3711, 0.2899], ["P", "2a", 0.091, 0.3999, 0.6072], ["P", "2a", 0.3821, 0.1611, 0.9825], ["P", "2a", 0.4149, 0.8465, 0.2823], ["P", "2a", 0.7582, 0.3464, 0.6189], ["P", "2a", 0.8024, 0.0477, 0.1854], ["O", "2a", 0.1966, 0.4483, 0.1984], ["O", "2a", 0.2381, 0.2337, 0.6443], ["O", "2a", 0.2753, 0.0048, 0.4737], ["O", "2a", 0.3237, 0.2132, 0.8508], ["O", "2a", 0.3558, 0.3296, 0.0324], ["O", "2a", 0.4159, 0.0475, 0.2714], ["O", "2a", 0.5743, 0.3544, 0.4882], ["O", "2a", 0.5945, 0.2641, 0.8328], ["O", "2a", 0.6101, 0.1166, 0.0546], ["O", "2a", 0.7609, 0.166, 0.6845], ["O", "2a", 0.8145, 0.1231, 0.2905], ["O", "2a", 0.8112, 0.5, 0.7049], ["O", "2a", 0.9367, 0.3012, 0.6159], ["O", "2a", 0.9699, 0.0834, 0.1843], ["O", "2a", 0.9908, 0.4439, 0.4748]], "relaxed_in": "r²SCAN", "before_relaxation": {"source": "a measured one from the Crystallography Open Database", "space_group": "Pc", "cell": {"a": 8.646, "b": 7.329, "c": 13.729, "beta": 128.37}, "sites": [["K", "2a", 0, 0.1455, 0], ["Ba", "2a", 0.1838, 0.338, 0.3796], ["Ba", "2a", 0.5942, 0.3729, 0.2905], ["P", "2a", 0.0911, 0.4001, 0.6077], ["P", "2a", 0.3797, 0.1598, 0.982], ["P", "2a", 0.4137, 0.8509, 0.2806], ["P", "2a", 0.7621, 0.3435, 0.6219], ["P", "2a", 0.8017, 0.051, 0.1854], ["O", "2a", 0.1976, 0.4503, 0.1995], ["O", "2a", 0.2338, 0.2359, 0.6423], ["O", "2a", 0.2746, 0.0059, 0.4737], ["O", "2a", 0.3242, 0.2115, 0.8523], ["O", "2a", 0.3538, 0.3265, 0.0322], ["O", "2a", 0.4134, 0.0518, 0.2711], ["O", "2a", 0.5778, 0.3527, 0.4913], ["O", "2a", 0.5943, 0.2598, 0.8297], ["O", "2a", 0.6084, 0.1103, 0.0551], ["O", "2a", 0.7679, 0.1615, 0.6871], ["O", "2a", 0.8171, 0.1245, 0.2905], ["O", "2a", 0.8166, 0.4966, 0.7081], ["O", "2a", 0.9358, 0.3009, 0.6132], ["O", "2a", 0.9656, 0.0877, 0.1819], ["O", "2a", 0.9923, 0.4473, 0.4745]]}}, "values": {"formation_energy_eV_per_atom": -2.669, "energy_above_hull_meV_per_atom": 6, "cohesive_energy_eV_per_atom": 5.47, "band_gap_eV": 5.99, "gap_is_direct": false, "least_direct_gap_eV": 6.04, "density_g_per_cm3": 3.43, "volume_Å3_per_atom": 14.91, "magnetic_order": "none", "dimensions_of_bonding": 3, "is_polar": true, "nearest_neighbours_Å": {"P–O": 1.48, "Ba–O": 2.64, "K–O": 2.71}, "neighbours": {"K": "10 O at 2.71 to 3.51 Å [2 more O at 3.80 to 3.87 Å]", "Ba1 and Ba2": "8 O at 2.64 to 3.01 Å [more O from 3.46 Å]", "P1, P2, P3, P4 and P5": "4 O at 1.48 to 1.64 Å", "O1, O5 and O15": "1 P at 1.49 to 1.50 Å, 2 Ba at 2.71 to 2.97 Å and 1 K at 3.04 to 3.15 Å", "O2 and O10": "2 P at 1.59 to 1.64 Å (129 to 138° apart) and 1 K at 3.27 to 3.51 Å", "O3, O8 and O14": "1 P at 1.48 to 1.49 Å, 1 Ba at 2.64 to 2.80 Å and 1 K at 2.71 to 2.89 Å", "O4, O9 and O13": "2 P at 1.59 to 1.62 Å (132 to 142° apart)", "O6": "1 P at 1.48 Å, 1 Ba at 2.74 Å and 1 K at 3.26 Å", "O7 and O12": "1 P at 1.49 Å and 2 Ba at 2.76 to 2.95 Å", "O11": "1 P at 1.49 Å, 2 Ba at 2.65 and 3.01 Å and 1 K at 3.02 Å"}, "shortest_distances_of_other_pairs_Å": {"Ba–P": 3.37, "K–P": 3.49}, "lowest_mixture_of_other_formulas": [{"formula": "BaP2O6", "space_group": "P2_1/c", "share_of_atoms": 0.783, "formation_energy_eV_per_atom": -2.737, "structure_is_from": "the Materials Project"}, {"formula": "KPO3", "space_group": "P2_1/c", "share_of_atoms": 0.217, "formation_energy_eV_per_atom": -2.45, "structure_is_from": "the Materials Project"}], "energy_above_that_mixture_meV_per_atom": 6}, "measured": ["Measured at an unlisted temperature: a = 8.646 Å, b = 7.329 Å, c = 13.729 Å and β = 128.37° (Crystal Structure Communications 1, 349, 1972; COD 1541787). The relaxed volume is 0.6% larger. In the measured cell, the relaxed fractional coordinates put every atom within 0.06 Å of its measured place.", "Measured: volume 14.83 Å³/atom (diffraction)."], "notes_on_the_results": {"notes": ["Through its 8 O, Ba1 shares a face with 1 Ba, edges with 1 Ba and 1 P, and corners with 1 Ba and 6 P. Through its 8 O, Ba2 shares a face with 1 Ba, an edge with 1 Ba, and corners with 1 Ba and 8 P. Through its 4 O, each P shares an edge with 0 to 1 Ba, and corners with 1 to 4 Ba and 2 P (P–O–P 129 to 142°). That count leaves out K.", "The relaxed crystal is itself among the listed phases, one from the Materials Project, and the Materials Project or the COD lists a sample in its space group.", "No moments survive from a start with parallel spins.", "The band gap is indirect, from the zone-boundary point k = (0.5, 0.5, 0) to Γ. The least direct gap lies at Γ. Here k is in the reciprocal axes of the conventional cell."]}, "run_times": {"relaxation_and_ground_state": ["The learned potential PET-MAD, first guess at the structure, which DFT may not use (46 atoms): 33 s on 4 vCPUs (AMD EPYC).", "r²SCAN single point, 2 runs (46 atoms): 26 s (18 k-points, spin-polarised) and 43 s (75 k-points) on 16 vCPUs (AMD EPYC).", "r²SCAN relaxation (46 atoms, 18 k-points, 9 steps): 43 s on 16 vCPUs (AMD EPYC).", "r²SCAN single point with band energies, 2 runs (46 atoms, 18 k-points): 29 s (bands at 21 k-points) and 60 s (bands at 60 k-points) on 16 vCPUs (AMD EPYC).", "Together these used 56 vCPU-minutes."]}}